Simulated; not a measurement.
{"formula": "La2SiO5", "space_group": "C2/c", "property": "point defect", "of": {"defect": "Cl on O's site", "site": ["O", "8f", 0.0167, 0.0891, 0.8947]}, "method": {"name": "DD-RSH-CAM supercell at one k-point, with the atoms held where r²SCAN left them after a search in PBEsol, and corrected for its size", "program": "VASP 6.6.1, with our DFT code for the band gap and the permittivities, and pydefect 0.10.1 for the correction", "known_error": "Seventeen donors' levels were 0.19 eV from measured ones on average, but the six deeper than 0.1 eV were 0.4 off and the worst 1.7."}, "notes": ["VASP then ran DD-RSH-CAM on four of the defect's structures and on the perfect cell, with the atoms held. Those are the states that were stable in r²SCAN or might become so, and the hybrid hasn't tested any other charge. The valence-band top is the perfect cell's highest level, moved by r²SCAN's step from its k-point to the true top, and the gap of 7.9 eV is DD-RSH-CAM's by our DFT code. DD-RSH-CAM's share of exact exchange falls from 100% at short range to 29% at long range, which is the inverse of the crystal's electronic permittivity, and is half way between at 0.3 Å.", "Only the nearest neighbours are listed, so longer bonds may be left out.", "In our tests on nine oxides of Zn, Cd or main-group metals, DD-RSH-CAM's gap was always wider than the measured one, by 0.7 eV on average. So this gap may be too wide, and levels may lie nearer one edge or both than is given.", "The remaining notes are on the crystal's structure and ground state.", "The gap in r²SCAN is typically 20 to 30% too narrow, by our tests."], "caution": "Some of these results are doubtful; see the notes after them.", "values": {"host_band_gap_eV": 7.9, "stable_charges": null, "transition_levels": [{"charges": "+1/0", "above_valence_band_eV": null, "below_conduction_band_eV": null}, {"charges": "0/-1", "above_valence_band_eV": null, "below_conduction_band_eV": null}]}, "structure": {"cell": {"a": 14.846, "b": 7.052, "c": 11.072, "beta": 121.6}, "sites": [["La", "8f", 0.0369, 0.2495, 0.4628], ["La", "8f", 0.1461, 0.1235, 0.8313], ["Si", "8f", 0.1787, 0.4153, 0.3126], ["O", "8f", 0.0167, 0.0891, 0.8947], ["O", "8f", 0.0964, 0.5143, 0.1589], ["O", "8f", 0.118, 0.2203, 0.3124], ["O", "8f", 0.1913, 0.4448, 0.9386], ["O", "8f", 0.2067, 0.13, 0.6649]], "relaxed_in": "r²SCAN", "starting_structure": "a calculated one from the Alexandria database"}, "ground_state": {"method": "r²SCAN", "program": "our DFT code", "energy_above_hull_meV_per_atom": 23, "magnetic_order": "none"}, "notes_on_the_results": {"notes": ["Charges from +1 to −1 were calculated, in a supercell of 96 atoms whose images lie 11.1 Å apart. There, at one mean-value k-point, away from Γ, VASP relaxed 13 defect structures with PBEsol, and then, with r²SCAN, the best at each charge that the defect held. A relaxation stops, often at its first step in the second functional, once it is predicted to gain under 4 meV more in the first or 8 meV in the second, and that gain is counted. One that runs out of steps may have up to 50 meV left. The size correction (after Kumagai and Oba) uses a static permittivity of 13 to 22 by axis. Of three sites it is on the one that is lowest at a charge of +1, by 1.45 and 1.76 eV in PBEsol. Its other charges were started only there, and on another site its levels may differ. Of the five sites that O has, only three were calculated.", "The study in r²SCAN has these doubts. At a charge of 0 the electron settles on La, whose empty 4f levels r²SCAN puts too low, so that charge's energy and levels aren't settled. The hybrid ran only on its structures, so a level beside a charge of 0 isn't settled here either.", "As the Fermi level rises through the gap, the defect's charge seems to go from +1 to 0, then −1. (+1/0) isn't settled, and came out 7.10 eV above the valence-band top and 0.81 eV below the conduction-band bottom. (0/−1) isn't settled, and came out 7.30 eV above the valence-band top and 0.61 eV below the conduction-band bottom.", "Counting from the valence-band top, the study from r²SCAN's energies, in HSE06's gap of 6.3 eV, has (+1/0) at 5.24 eV. That puts (+1/0) 1.04 eV below HSE06's conduction-band bottom. That study's energy at a charge of 0 isn't plain r²SCAN's, whose self-interaction tends to spread a carrier. The trapped electron's energy is taken from its orbital, as calculated in the same structure without that carrier. Not all of that study's levels are settled.", "At a charge of +1, it has 4 La at 2.80 to 2.97 Å and 8 O at 2.99 to 3.41 Å, where O had 4 La at 2.38 to 2.47 Å and 5 O at 2.91 to 3.23 Å, and lies 0.7 Å off the site, and one La atom has moved 0.8 Å away from the defect's site. At a charge of 0, with one unpaired electron and 74% of the atoms' spin on two La, it has 4 La at 2.81 to 3.15 Å and 7 O at 2.90 to 3.36 Å, where O had 4 La at 2.38 to 2.47 Å and 4 O at 2.91 to 3.23 Å, and lies 1.1 Å off the site, and one O atom has moved 0.9 Å off its site. At a charge of −1, it has 5 La at 2.80 to 3.42 Å and 7 O at 2.89 to 3.40 Å, where O had 4 La at 2.38 to 2.47 Å and 4 O at 2.91 to 3.23 Å, and lies 1.2 Å off the site, and one O atom has moved 0.9 Å off its site.", "With self-interaction taken out, the study in r²SCAN traps an electron 1.04 eV from the conduction-band bottom, at a charge of 0. Methods can differ by half an eV or more on such a carrier, even on one structure.", "Much of the conduction-band bottom lies on La, whose 4f levels r²SCAN misplaces, so the defect's levels are less sure than usual.", "No starting structure put a second electron into the first one's distortion, so a state with two may lie lower than any here, which would deepen its level or add one.", "The remaining notes are on the crystal's structure and ground state.", "The crystal lies 23 meV per atom above another structure of this formula, one from the Materials Project in space group P2_1/c."]}, "run_times": {"this_property": ["Our DFT code, r²SCAN DFPT permittivity and Born charges with their ground state (32 atoms, 24 k-points, further k-points of its own for the field's response): 19 s on 16 vCPUs (AMD EPYC).", "Our DFT code, RPA@r²SCAN dielectric matrix at one q-point with its ground state (32 atoms, 3 k-points, 2,059 empty bands, 150 eV screening cutoff): 2.0 min on 16 vCPUs (AMD EPYC).", "Our DFT code, DD-RSH-CAM single point (32 atoms, 12 k-points): 1.8 min on 16 vCPUs (AMD EPYC).", "Our DFT code, DD-RSH-CAM's screened stand-in single point with band energies (32 atoms, 12 k-points, bands at 1 k-point): 4.1 min on 16 vCPUs (AMD EPYC).", "Our DFT code, r²SCAN single point (32 atoms, 24 k-points): 18 s on 4 vCPUs (AMD EPYC).", "Our DFT code, HSE06 single point with band energies (32 atoms, 12 k-points, bands at 1 k-point): 3.1 min on 16 vCPUs (AMD EPYC).", "Our DFT code, r²SCAN single point with band energies (32 atoms, 45 k-points, bands at 4 k-points): 12 s on 16 vCPUs (AMD EPYC).", "Our DFT code, r²SCAN DFPT Γ-point phonons, permittivity and Born charges with their ground state (32 atoms, 24 k-points, further k-points of its own for the field's response): 1.7 min on 16 vCPUs (AMD EPYC).", "pydefect, finite-size charge corrections, 23 runs: 2 to 5 s each on 4 vCPUs, summing to 57 s.", "Its runs, timed or not, include those on the perfect crystal, and the semilocal search for the defect's structures."]}}